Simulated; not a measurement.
{"formula": "CsK2Tl3I6", "space_group": "C2/m", "property": "orbital make-up of the electronic states", "method": {"name": "r²SCAN+rVV10, with Löwdin's projections of the states", "program": "our DFT code", "known_error": "In our tests on 61 crystals, our DFT code and VASP agreed within 0.05 eV on a centre and 1 point on a share nine times in ten, but another choice of orbitals often changes a share by 10 to 60% of itself, and typically moves a centre by 0.1 eV, or by 0.3 for an early metal's d and 0.7 for a metal's p."}, "notes": ["Our DFT code projects the states on free atoms' orbitals, made orthogonal by Löwdin's method, and our own script averages over energy, so counts and shares are approximate.", "A shell's centre is the mean energy of the middle 80% of its filled states, over all its element's atoms, and its marks are the means around their 10% and 90% points. Its count includes its share of the bonds, so a formally empty shell has one too.", "Energies are from the valence-band top, and states are counted down to −17 eV. A shell may have gaps between its marks, so its centre is a mean and needn't be a level. Weight in a distant band can pull a mark far out, and the centre too.", "The shares of the highest filled and the lowest empty state are means over any states that are degenerate with them. Those within 0.3 eV can differ, since a flatter band nearby can outweigh that state.", "The rest of the states lies in shells that aren't named, such as most elements' outer s, or in no orbital, as between the atoms. Most metals' empty p shells aren't projected on, so their neighbours' counts and shares take in part of that weight.", "The empty d shell of Cs isn't projected on, so the other atoms' shares take in part of that weight.", "These states are calculated without spin–orbit coupling, which would split Cs 5p, I 5p and Tl 6p.", "The remaining notes are on the crystal's structure and ground state.", "Without spin–orbit coupling, the gap in r²SCAN+rVV10 of a halide of Tl or Pb is typically about 10% too narrow.", "With spin–orbit coupling a gap in r²SCAN+rVV10 is usually too narrow, so it needn't be nearer the real one than the gap without."], "structure": {"cell": {"a": 21.816, "b": 5.005, "c": 10.1, "beta": 102.7}, "sites": [["Cs", "2a", 0, 0, 0], ["K", "4i", 0.3305, 0, 0.6598], ["Tl", "2c", 0, 0, 0.5], ["Tl", "4i", 0.3361, 0, 0.1666], ["I", "4i", 0.1664, 0, 0.5882], ["I", "4i", 0.1759, 0, 0.0934], ["I", "4i", 0.4949, 0, 0.7292]], "relaxed_in": "r²SCAN+rVV10", "starting_structure": "a calculated one from the Alexandria database"}, "values": {"filled_shells": {"Cs 5p": {"electrons_per_atom": 6.0, "centre_eV": -7.4, "lower_mark_eV": -7.5, "upper_mark_eV": -7.3}, "K 3p": {"electrons_per_atom": 6.0, "centre_eV": -12.92, "lower_mark_eV": -13.0, "upper_mark_eV": -12.9}, "Tl 6s": {"electrons_per_atom": 2.0, "centre_eV": -3.76, "lower_mark_eV": -4.5, "upper_mark_eV": -0.2}, "Tl 6p": {"electrons_per_atom": 0.9, "centre_eV": null, "lower_mark_eV": null, "upper_mark_eV": -1.1}, "I 5p": {"electrons_per_atom": 5.5, "centre_eV": -1.14, "lower_mark_eV": -2.2, "upper_mark_eV": -0.4}}, "shares_within_0.3_eV_of_the_valence_band_top_percent": {"I 5p": 75, "Tl 6s": 22, "the rest": 2}, "shares_within_0.3_eV_of_the_conduction_band_bottom_percent": {"Tl 6p": 70, "I 5p": 3, "the rest": 27}, "shares_of_the_highest_filled_state_percent": {"I 5p": 74, "Tl 6s": 23, "the rest": 2}, "shares_of_the_lowest_empty_state_percent": {"Tl 6p": 66, "the rest": 34}}, "ground_state": {"method": "r²SCAN+rVV10", "program": "our DFT code", "energy_above_hull_meV_per_atom": 31, "magnetic_order": "none"}, "notes_on_the_results": {"notes": ["Part of Tl 6p lies far down, among the s bands, which pull its lower mark down to −11.4 eV, and can pull its centre too, which comes out at −2.89 eV, so neither is given as a value.", "The highest energy at which Cs 5p holds most of the states is −7.28 eV, and the next band begins 2.75 eV above that. The highest energy at which K 3p holds most of the states is −12.88 eV, and the next band begins 1.30 eV above that."]}, "run_times": {"this_property": ["Our DFT code, r²SCAN+rVV10 single point with density of states (12 atoms, 75 k-points, 864-point k-mesh for the density of states): 1.9 min on 16 vCPUs (Intel Xeon)."]}}